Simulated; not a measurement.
{"formula": "YSe2", "space_group": "P2_1/c", "property": "surface energy and band edges", "of": {"face": "(0 0 1)", "termination": "YSe2, with YSe2 at 2.05 Å beneath it as cut"}, "method": {"name": "r²SCAN on a slab, with HSE06 for the band edges that are marked so", "program": "dft", "known_error": "In our tests on ten faces, ionisation energies were on average 0.4 eV off in HSE06 and 0.8 in r²SCAN, and up to 1.1 and 1.7 too low (MgO), and seven faces' affinities 0.3 and 0.4 eV off on average, and up to 0.9 and 1.2; the surface energy is untested."}, "notes": ["The slab is bare and stoichiometric. A learned potential (PET-OMat) chose its cut and starting positions, from which r²SCAN relaxed it, with its middle held. A reconstruction may have been missed."], "caution": "The crystal's structure or ground state is in some doubt; see the notes after the results.", "structure": {"cell": {"a": 8.275, "b": 4.084, "c": 8.26, "beta": 90.18}, "sites": [["Y", "4e", 0.2256, 0.221, 0.3733], ["Se", "4e", 0.1299, 0.742, 0.1255], ["Se", "4e", 0.4973, 0.6867, 0.3807]], "relaxed_in": "r²SCAN", "starting_structure": "a calculated one from the Alexandria database", "slab": {"atoms": 36, "thickness_A": 24.8, "surface_cell": {"a": 4.08, "b": 8.28, "gamma": 90.0}}}, "values": {"surface_energy_J_per_m2": 0.58, "ionisation_energy_eV": 4.67, "electron_affinity_eV": 4.38, "ionisation_energy_hse06_eV": 4.82, "electron_affinity_hse06_eV": 4.27, "gap_at_face_eV": 0.29, "tensile_surface_stress_averaged_over_directions_N_per_m": 0.0, "outer_atoms_move_out_from_slab_middle_A": {"Se": {"least": -0.04, "greatest": 0.47}, "Y": -0.41}}, "ground_state": {"method": "r²SCAN", "program": "dft", "energy_above_hull_meV_per_atom": 23, "magnetic_order": "none"}, "notes_on_the_results": {"notes": ["The cut breaks 17.8 Y–Se (2.94 to 3.12 Å) bonds per nm², besides 5.9 Se–Se (2.97 Å) contacts, for the two new faces together.", "The remaining notes are on the crystal's structure and ground state.", "In r²SCAN, a gap as narrow as this crystal's is often half the real one, or less."]}, "run_times": {"this_property": ["The learned potential PET-OMat, first guess at the structure, which DFT may not use (12 atoms): 12 s on 4 vCPUs (AMD EPYC).", "The learned potential PET-OMat, screening and relaxations of candidate slabs, 3 runs (at most 128 atoms): from 31 s (1 face) to 5.3 min (15 faces) on 16 vCPUs, summing to 6.4 min.", "r²SCAN relaxation in a fixed cell, 8 runs (cell with vacuum): from 15 s (24 atoms, 18 k-points, 6 steps) to 2.0 min (48 atoms, 16 k-points, 14 steps) on 16 vCPUs (AMD EPYC), summing to 5.1 min.", "r²SCAN single point, 8 runs: from 15 s (24 atoms, 28 k-points, cell with vacuum) to 59 s (48 atoms, 30 k-points, cell with vacuum) on 16 vCPUs (AMD EPYC), summing to 3.6 min.", "r²SCAN single point, 5 runs: from 33 s (12 atoms, 140 k-points) to 41 s (24 atoms, 8 k-points, cell with vacuum) on 4 vCPUs (Intel Xeon), summing to 3.1 min.", "r²SCAN single point with band energies, 3 runs (36 atoms, 28 k-points, bands at 26 k-points, cell with vacuum): 47 to 50 s each on 16 vCPUs (AMD EPYC), summing to 2.5 min.", "r²SCAN single point with band energies, 2 runs (12 atoms, 72 k-points, bands at 1 k-point): 25 to 26 s each on 4 vCPUs (Intel Xeon).", "HSE06 single point with band energies (12 atoms, 72 k-points, bands at 3 k-points): 35 s on 16 vCPUs (AMD EPYC).", "HSE06 single point with band energies (12 atoms, 72 k-points, bands at 1 k-point): 38 s on 16 vCPUs (AMD EPYC).", "HSE06 single point, 3 runs (24 atoms, 8 k-points, cell with vacuum): 48 to 56 s each on 16 vCPUs (AMD EPYC), summing to 2.6 min.", "Together these used 6.0 vCPU-hours.", "These runs were for 4 cuts of its faces together."]}}